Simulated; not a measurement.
{"formula": "NaBa3Sm3Si6O20", "space_group": "Ama2", "property": "Bader charges", "method": {"name": "r²SCAN, with Bader's analysis of the density", "program": "our DFT code", "known_error": "In our tests on ten compounds of lanthanides with 4f in the core, our DFT code's charge on the lanthanide was 0.03 to 0.08 e higher than VASP's, and no other element's differed by more."}, "notes": ["Sites are numbered by element in the order of the structure's list, and are given only where an element's atoms differ by 0.05 e or more.", "A Bader charge is not an oxidation state: in a salt it's usually smaller, and in an alloy it also counts how the atoms share the space.", "Our own script averages the atoms' charges, and gives any maximum of the density on a bond between two like atoms of a non-metal or metalloid to those atoms.", "The remaining notes are on the crystal's structure and ground state.", "Sm is calculated as trivalent, with its 4f electrons held in the core, so their moment and levels are left out. Its PAW file is pslibrary's, regenerated with an added f projector that was set by agreement with VASP.", "Sm's empty 4f level may really lie below the conduction band, and narrow the gap.", "The gap in r²SCAN is usually too narrow, unless a real 4f level lies inside it."], "structure": {"cell": {"a": 14.8, "b": 24.03, "c": 5.562}, "sites": [["Na", "4b", 0.25, 0.1117, -0.0003], ["Ba", "4b", 0.25, 0.4175, 0.0736], ["Ba", "8c", 0.1135, 0.2565, 0.0738], ["Sm", "4a", 0, 0, 0.6516], ["Sm", "8c", 0.0313, 0.3895, 0.6474], ["Si", "4b", 0.25, 0.1888, 0.5505], ["Si", "4b", 0.25, 0.319, 0.6058], ["Si", "8c", 0.0573, 0.1513, 0.608], ["Si", "8c", 0.1404, 0.4994, 0.5842], ["O", "4b", 0.25, 0.0144, 0.0871], ["O", "4b", 0.25, 0.1894, 0.2657], ["O", "4b", 0.25, 0.2507, 0.6795], ["O", "4b", 0.25, 0.3226, 0.3175], ["O", "8c", 0.0022, 0.1729, 0.8411], ["O", "8c", 0.0324, 0.1894, 0.3762], ["O", "8c", 0.0328, 0.0892, 0.5209], ["O", "8c", 0.0852, 0.0535, -0.0033], ["O", "8c", 0.1093, 0.4735, 0.8402], ["O", "8c", 0.1183, 0.4511, 0.3845], ["O", "8c", 0.1624, 0.344, 0.7451], ["O", "8c", 0.1653, 0.1568, 0.6798]], "relaxed_in": "r²SCAN", "starting_structure": "a calculated one from the Materials Project"}, "values": {"mean_charges_e": {"Na": 0.9, "Ba": 1.66, "Sm": 2.27, "Si": 3.31, "O": -1.63}, "charges_of_unlike_sites_e": {"O1": -1.72, "O2": -1.64, "O3": -1.7, "O4": -1.63, "O5": -1.61, "O6": -1.61, "O7": -1.58, "O8": -1.61, "O9": -1.61, "O10": -1.6, "O11": -1.61, "O12": -1.71}, "mean_basin_volumes_Å3": {"Na": 9.7, "Ba": 24.9, "Sm": 15.3, "Si": 2.8, "O": 16.9}}, "ground_state": {"method": "r²SCAN", "program": "our DFT code", "energy_above_hull_meV_per_atom": 0, "magnetic_order_without_4f_moments": "none"}, "run_times": {"this_property": ["Our DFT code, r²SCAN single point with Bader charges (66 atoms, 40 k-points): 93 s on 16 vCPUs (AMD EPYC)."]}}